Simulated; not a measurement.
{"material": "CuZn(110) on AlPO₄(10−12) (berlinite structure)", "family": "metal films on oxides and halides", "design": {"metal": "CuZn(110)", "substrate": "AlPO4(10-12)"}, "interface": "CuZn(110) on AlPO₄(10−12) (berlinite structure)", "metal_structure": "caesium chloride", "model": "A clean film on a clean face, at 0 K. It is strained to a common cell with at least six of its atoms to a layer, and never to a smaller one or a multiple of that, even where the two lattices match, so it usually meets the face at many different sites. The work of adhesion is the work to part them, or twice the metal's surface energy if that is less. The contact angle follows from it by the Young–Dupré equation.", "method": "r²SCAN+rVV10 with PAW, in the DFT code. The learned potential PET-MAD searched for the face's reconstruction and the film's placing, and DFT relaxed the lowest that it found, with the ceramic's lower half held and the film's outer layers rigid. There is no dipole correction. The search had left different reconstructions on the slab's top and its underside, and the film was laid on each. The first is the top's, and the second is the underside's, copied to the top. The work is counted from the more stable interface, which is the second, to the lower of the two bare slabs and of the two free films. The structures, the distances and the work before the sides relax are that interface's. The ceramic's surface energy is that of a slab with the lower of those two reconstructions on both sides, by r²SCAN+rVV10, with its own PAW datasets and a smooth cutoff centred on 540 eV. Each material's crystal, the ceramic's surface energy and the metal's were calculated once beforehand, and aren't among this design's timed runs. The crystals are from the DFT code, and a surface energy whose method isn't given above is from the DFT code.", "check_against_measurements": {"summary": "The work of adhesion was compared with published wetting, mostly read at second hand (Harding 1970, Ogino 1973, Li 1992, Gladkikh 2015, and others). Nearly all is of liquid drops, whose works were divided by 0.78, the median ratio of the liquids' measured tensions to the calculated surface energies. On 46 pairs, changes were 0.73 J/m² off, against 0.84 for predicting none, but changes of substrate alone were no better than predicting none, and Fe, Co and Ni on silica came out about 1 J/m² too low. So the least change is supported only for a change of metal. A single contact angle, fitted to all pairs, does better, at 0.60. Pairs that reacted in the laboratory were left out, though some are allowed here, such as Ti on MgO. The angle was not scored, and the height and the barrier are unchecked. Three pairs that were found later, on Y₂O₃ and BaTiO₃, were missed by 0.4 to 0.6 J/m², and leave those figures nearly as they are. Only 16 of the listed crystals were compared, so the rest are unchecked, as are films of Sb, Bi and compounds.", "properties": {"work of adhesion": {"bar": "missed, with an error in a change of 0.73 J/m² where at most 0.45 was allowed, and 73% of signs right where 80% were needed", "least_change_taken_as_resolved": "0.8 J/m²"}}, "failed": {"a work of adhesion's change between two substrates": "an error in a change of 0.68 J/m², against a bar of 0.45 and 0.60 for predicting no change"}}, "warnings": ["The film is perfectly ordered, and none of its elements is let gather at a face. Its contact angle is only formal."], "caution": "Some of these results are doubtful; see the notes after them.", "work_of_adhesion_J_per_m2": null, "work_to_part_J_per_m2": 0.49, "work_to_part_before_sides_relax_J_per_m2": 1.23, "work_to_part_by_PET_MAD_J_per_m2": 0.34, "given_back_as_sides_relax_J_per_m2": {"film": 0.05, "ceramic": 0.69}, "contact_angle_degrees": null, "metal_surface_energy_J_per_m2": 1.61, "ceramic_surface_energy_mean_of_both_faces_J_per_m2": 1.08, "first_layer_above_highest_ceramic_atom_angstrom": 2.15, "first_layer_to_nearest_ceramic_atom": {"Cu–O": {"least_angstrom": 2.82, "mean_angstrom": 3.27, "film_atoms": 6, "film_atoms_near_the_least": 1, "near_means_within_angstrom": 0.35}, "Cu–Al": {"least_angstrom": 2.73, "mean_angstrom": 3.91, "film_atoms": 6, "film_atoms_near_the_least": 2, "near_means_within_angstrom": 0.35}, "Cu–P": {"least_angstrom": 3.72, "mean_angstrom": 3.99, "film_atoms": 6, "film_atoms_near_the_least": 3, "near_means_within_angstrom": 0.35}, "Zn–O": {"least_angstrom": 1.96, "mean_angstrom": 2.81, "film_atoms": 6, "film_atoms_near_the_least": 2, "near_means_within_angstrom": 0.35}, "Zn–Al": {"least_angstrom": 2.88, "mean_angstrom": 3.61, "film_atoms": 6, "film_atoms_near_the_least": 1, "near_means_within_angstrom": 0.35}, "Zn–P": {"least_angstrom": 3.28, "mean_angstrom": 3.73, "film_atoms": 6, "film_atoms_near_the_least": 3, "near_means_within_angstrom": 0.35}}, "in_the_top_angstrom_of_a_cell_of_the_bare_face": "5 O, for the reconstruction under the film", "area_angstrom2": 67.5, "film_principal_strains": [-0.0282, -0.031], "angle_as_laid_between_film_shortest_in_plane_bond_and_face_shortest_repeat_degrees": 0.0, "k_mesh": [5, 2, 1], "electron_barrier_with_HSE06_edges_eV": 3.24, "ceramic_HSE06_gap_on_its_mesh_eV": 7.84, "barrier_range_over_the_middle_atoms_eV": 0.58, "barrier_definition": "The bulk's HSE06 conduction edge, lined up on the electrostatic potential at the slab's middle atoms, less the slab's r²SCAN+rVV10 Fermi level. The range is the span of those atoms' line-ups. That span is between single sites of a thin, relaxed slab, and isn't the mean's error. In 173 test designs the innermost atoms alone moved the mean by at most about 0.25 eV.", "crystals": ["AlPO₄ is indexed in P3221, with a = 4.892 Å, c = 10.889 Å, as DFT relaxed it. It started from the Crystallography Open Database's entry 9006404, which PET-MAD relaxed first.", "CuZn is indexed in Pm-3m, with a = 2.906 Å, as DFT relaxed it. It started from the Crystallography Open Database's entry 9008814, which PET-MAD relaxed first."], "structure_relaxed_by_PET_MAD": {"cell_angstrom": [[-1.635, 4.611, 0.0], [-13.004, -4.611, 0.0], [0.0, 0.0, 28.421]], "elements": ["O", "O", "Al", "P", "O", "O", "O", "O", "Al", "P", "O", "O", "O", "O", "P", "Al", "O", "O", "O", "O", "Al", "P", "O", "O", "O", "O", "Al", "P", "O", "O", "O", "O", "P", "Al", "O", "O", "O", "O", "Al", "P", "O", "O", "O", "O", "Al", "P", "O", "O", "O", "O", "P", "Al", "O", "O", "Zn", "Zn", "Zn", "Zn", "Zn", "Zn", "Cu", "Cu", "Cu", "Cu", "Cu", "Cu", "Zn", "Zn", "Zn", "Zn", "Zn", "Zn", "Cu", "Cu", "Cu", "Cu", "Cu", "Cu", "Zn", "Zn", "Zn", "Zn", "Zn", "Zn", "Cu", "Cu", "Cu", "Cu", "Cu", "Cu", "Zn", "Zn", "Zn", "Zn", "Zn", "Zn", "Cu", "Cu", "Cu", "Cu", "Cu", "Cu"], "positions_angstrom": [[-1.717, 0.103, 5.5], [-8.666, -0.375, 5.698], [-10.153, 0.272, 6.578], [-2.865, 0.334, 6.524], [-6.642, 1.108, 6.206], [-12.234, -3.357, 6.301], [-3.799, -0.872, 6.6], [-11.198, -1.119, 6.672], [-0.454, 0.154, 6.848], [-7.737, 0.216, 6.794], [-3.781, 1.554, 6.367], [-9.745, -3.112, 6.532], [-1.946, 0.547, 7.758], [-8.841, 1.001, 7.563], [-11.101, -2.605, 7.008], [-5.375, 2.04, 6.966], [-7.082, -0.817, 7.722], [-1.296, 3.596, 7.93], [-11.295, -2.778, 8.524], [-5.792, 1.951, 8.684], [-7.218, -1.161, 9.461], [-1.533, 3.453, 9.464], [-3.398, -0.469, 9.555], [-10.554, -0.31, 9.564], [-2.412, 2.233, 9.752], [-8.168, -2.576, 9.836], [-11.553, -1.703, 9.888], [-5.867, 2.903, 9.888], [-0.629, 0.097, 9.94], [-8.13, 0.195, 10.116], [-13.195, -1.261, 10.171], [-5.647, -1.239, 10.143], [-9.575, 0.61, 10.314], [-2.251, 0.604, 10.27], [-5.366, 2.123, 11.121], [-11.092, -2.472, 11.4], [-9.888, 0.547, 11.846], [-2.581, 0.683, 12.007], [-5.628, 1.878, 12.82], [-11.349, -2.576, 12.904], [-1.809, 2.712, 13.314], [-7.34, -1.483, 12.04], [-12.137, -3.838, 13.242], [-6.603, 0.49, 13.427], [-8.372, -2.672, 12.893], [-2.628, 1.408, 13.351], [-12.083, -1.358, 13.461], [-5.05, -1.407, 13.288], [-9.952, -2.606, 13.576], [-4.106, 1.818, 13.647], [-6.52, -1.025, 13.262], [-13.663, -0.798, 14.042], [-2.144, 0.462, 14.437], [-7.346, -1.915, 14.284], [-15.86, 0.456, 16.152], [-14.096, 2.654, 16.436], [-19.052, 2.57, 16.403], [-22.26, -1.962, 16.366], [-20.742, 0.438, 16.508], [-25.622, 0.362, 16.512], [-16.558, 2.819, 16.718], [-13.448, 0.263, 16.572], [-18.315, 0.259, 16.778], [-23.188, 0.307, 16.804], [-19.824, -1.856, 16.805], [-24.682, -1.899, 16.776], [-17.442, 1.566, 18.759], [-15.801, 3.811, 18.851], [-19.039, -0.783, 18.876], [-23.961, -0.779, 18.864], [-22.316, 1.508, 18.801], [-25.603, -3.142, 18.737], [-15.036, 1.466, 18.474], [-26.392, -0.824, 18.713], [-16.591, -0.719, 18.444], [-21.507, -0.812, 18.642], [-19.876, 1.518, 18.755], [-23.129, -3.069, 18.659], [-15.827, 0.372, 20.866], [-14.205, 2.677, 20.866], [-19.084, 2.677, 20.866], [-22.329, -1.933, 20.866], [-20.706, 0.372, 20.866], [-25.586, 0.372, 20.866], [-16.644, 2.677, 20.866], [-13.387, 0.372, 20.866], [-18.267, 0.372, 20.866], [-23.146, 0.372, 20.866], [-19.889, -1.933, 20.866], [-24.768, -1.933, 20.866], [-17.456, 1.525, 22.921], [-15.833, 3.83, 22.921], [-19.078, -0.781, 22.921], [-23.957, -0.781, 22.921], [-22.335, 1.525, 22.921], [-25.58, -3.086, 22.921], [-15.016, 1.525, 22.921], [-26.397, -0.781, 22.921], [-16.638, -0.781, 22.921], [-21.518, -0.781, 22.921], [-19.895, 1.525, 22.921], [-23.14, -3.086, 22.921]]}, "structure_relaxed_by_DFT": {"cell_angstrom": [[-1.635, 4.611, 0.0], [-13.004, -4.611, 0.0], [0.0, 0.0, 28.421]], "elements": ["O", "O", "Al", "P", "O", "O", "O", "O", "Al", "P", "O", "O", "O", "O", "P", "Al", "O", "O", "O", "O", "Al", "P", "O", "O", "O", "O", "Al", "P", "O", "O", "O", "O", "P", "Al", "O", "O", "O", "O", "Al", "P", "O", "O", "O", "O", "Al", "P", "O", "O", "O", "O", "P", "Al", "O", "O", "Zn", "Zn", "Zn", "Zn", "Zn", "Zn", "Cu", "Cu", "Cu", "Cu", "Cu", "Cu", "Zn", "Zn", "Zn", "Zn", "Zn", "Zn", "Cu", "Cu", "Cu", "Cu", "Cu", "Cu", "Zn", "Zn", "Zn", "Zn", "Zn", "Zn", "Cu", "Cu", "Cu", "Cu", "Cu", "Cu", "Zn", "Zn", "Zn", "Zn", "Zn", "Zn", "Cu", "Cu", "Cu", "Cu", "Cu", "Cu"], "positions_angstrom": [[-1.717, 0.103, 5.5], [-8.666, -0.375, 5.698], [-10.153, 0.272, 6.578], [-2.865, 0.334, 6.524], [-6.642, 1.108, 6.206], [-12.234, -3.357, 6.301], [-3.799, -0.872, 6.6], [-11.198, -1.119, 6.672], [-0.454, 0.154, 6.848], [-7.737, 0.216, 6.794], [-3.781, 1.554, 6.367], [-9.745, -3.112, 6.532], [-1.946, 0.547, 7.758], [-8.841, 1.001, 7.563], [-11.101, -2.605, 7.008], [-5.375, 2.04, 6.966], [-7.082, -0.817, 7.722], [-1.296, 3.596, 7.93], [-11.295, -2.778, 8.524], [-5.792, 1.951, 8.684], [-7.218, -1.161, 9.461], [-1.533, 3.453, 9.464], [-3.398, -0.469, 9.555], [-10.554, -0.31, 9.564], [-2.412, 2.233, 9.752], [-8.168, -2.576, 9.836], [-11.553, -1.703, 9.888], [-5.867, 2.903, 9.888], [-0.629, 0.097, 9.94], [-8.132, 0.199, 10.096], [-13.193, -1.256, 10.158], [-5.646, -1.232, 10.125], [-9.575, 0.611, 10.32], [-2.253, 0.604, 10.288], [-5.372, 2.125, 11.116], [-11.109, -2.5, 11.378], [-9.88, 0.544, 11.846], [-2.565, 0.67, 12.007], [-5.637, 1.893, 12.828], [-11.361, -2.6, 12.889], [-1.818, 2.716, 13.293], [-7.355, -1.486, 12.018], [-12.128, -3.872, 13.223], [-6.633, 0.505, 13.381], [-8.365, -2.677, 12.909], [-2.626, 1.408, 13.351], [-12.106, -1.387, 13.428], [-5.061, -1.379, 13.246], [-9.96, -2.607, 13.547], [-4.108, 1.802, 13.617], [-6.535, -1.012, 13.235], [-13.67, -0.815, 14.066], [-2.136, 0.471, 14.434], [-7.344, -1.899, 14.267], [-15.877, 0.484, 16.177], [-14.106, 2.661, 16.432], [-19.042, 2.564, 16.553], [-22.265, -1.95, 16.382], [-20.741, 0.42, 16.539], [-25.612, 0.372, 16.474], [-16.562, 2.855, 16.709], [-13.441, 0.279, 16.554], [-18.316, 0.237, 16.779], [-23.186, 0.32, 16.782], [-19.838, -1.877, 16.804], [-24.691, -1.897, 16.761], [-17.452, 1.588, 18.729], [-15.782, 3.823, 18.84], [-19.033, -0.802, 18.858], [-23.96, -0.778, 18.842], [-22.326, 1.497, 18.783], [-25.6, -3.144, 18.714], [-15.036, 1.481, 18.476], [-26.381, -0.823, 18.67], [-16.572, -0.681, 18.525], [-21.509, -0.818, 18.657], [-19.888, 1.492, 18.758], [-23.137, -3.072, 18.644], [-15.824, 0.369, 20.845], [-14.202, 2.675, 20.845], [-19.081, 2.675, 20.845], [-22.326, -1.936, 20.845], [-20.704, 0.369, 20.845], [-25.583, 0.369, 20.845], [-16.641, 2.675, 20.845], [-13.384, 0.369, 20.845], [-18.264, 0.369, 20.845], [-23.143, 0.369, 20.845], [-19.886, -1.936, 20.845], [-24.766, -1.936, 20.845], [-17.453, 1.522, 22.9], [-15.83, 3.827, 22.9], [-19.075, -0.783, 22.9], [-23.954, -0.783, 22.9], [-22.332, 1.522, 22.9], [-25.577, -3.089, 22.9], [-15.013, 1.522, 22.9], [-26.394, -0.783, 22.9], [-16.635, -0.783, 22.9], [-21.515, -0.783, 22.9], [-19.892, 1.522, 22.9], [-23.137, -3.088, 22.9]]}, "notes_on_the_results": {"warnings": ["The face's reconstructions come from short searches, so the film or the bare face may prefer yet another.", "To fit the cell, the film's area is changed by over 5%, and the work to part is that strained film's."], "why_null": "Values of work_of_adhesion_J_per_m2 and contact_angle_degrees that aren't known to be sound are left out."}, "run_times": ["search of a film's placings with PET-MAD (102 atoms): 137 s on 16 vCPUs (AMD EPYC).", "r²SCAN+rVV10 relaxation of a slab, 6 runs (48 to 102 atoms): 45 to 697 s each on 16 vCPUs (AMD EPYC, Intel Xeon).", "r²SCAN+rVV10 single point of a bare slab, 2 runs (54 atoms): 34 to 74 s each on 16 vCPUs (Intel Xeon).", "r²SCAN+rVV10 single point of a bare film in the DFT code, 2 runs (48 atoms): 56 to 73 s each on 16 vCPUs (Intel Xeon).", "r²SCAN+rVV10 single point of a joined cell, 2 runs (102 atoms): 67 to 105 s each on 16 vCPUs (Intel Xeon).", "r²SCAN+rVV10 single point of a crystal (18 atoms): 4 s on 16 vCPUs (AMD EPYC).", "HSE06 single point of a crystal (18 atoms): 16 s on 16 vCPUs (Intel Xeon).", "search of a film's placings with PET-MAD (102 atoms): 110 s on 16 vCPUs (Intel Xeon).", "r²SCAN+rVV10 relaxation of a joined cell (102 atoms): 295 s on 16 vCPUs (Intel Xeon).", "r²SCAN+rVV10 relaxation of a bare slab, 3 runs (54 atoms): 39 to 322 s each on 16 vCPUs (AMD EPYC, Intel Xeon).", "r²SCAN+rVV10 relaxation of a bare film in the DFT code, 2 runs (48 atoms): 120 to 133 s each on 16 vCPUs (AMD EPYC, Intel Xeon)."]}